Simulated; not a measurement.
{"formula": "TaSi2", "space_group": "P6_422", "property": "relaxed structure and ground state", "method": {"name": "PBE", "program": "dft", "in_general": "The crystal is relaxed with density functional theory in a plane-wave PAW code, using PBE, a GGA functional, with spin. DFT starts from a learned potential's guess (PET-MAD or PET-OMat) where that lies near the starting structure, and from the starting structure too where the guess goes far. A few collinear magnetic orders are tried wherever a moment survives, and the relaxation keeps the starting symmetry unless such an order lowers it. All this is at 0 K, for perfectly ordered crystals, without zero-point energy, spin–orbit coupling, a Hubbard U or long-range dispersion forces."}, "structure": {"cell": {"a": 4.806, "c": 6.598}, "sites": [["Ta", "3c", 0.5, 0, 0], ["Si", "6i", 0.1589, 0.3178, 0]], "relaxed_in": "PBE", "starting_structure": "a measured one from the Crystallography Open Database", "before_relaxation": {"space_group": "P6_422", "cell": {"a": 4.784, "c": 6.57}, "sites": [["Ta", "3c", 0.5, 0, 0], ["Si", "6i", 0.159, 0.318, 0]]}}, "values": {"volume_Å3_per_atom": 14.66, "density_g_per_cm3": 8.95, "formation_energy_eV_per_atom": -0.48, "band_gap_eV": 0.0, "magnetic_order": "none"}, "measured": ["Measured at an unlisted temperature: a = 4.784 Å and c = 6.570 Å (Materials Research Society Symposia Proceedings 646 N4.3.1, 2001; COD 1532207). The relaxed volume is 1.4% larger. In the measured cell, the relaxed fractional coordinates put every atom within 0.01 Å of its measured place."], "notes_on_the_results": {"notes": ["Relaxed TaSi₂: space group P6_422, 9 atoms in the primitive cell, 14.66 Å³ per atom, 8.95 g/cm³", "Neighbours: Ta has 10 Si (4 at 2.62, 4 at 2.74 and 2 at 2.84 Å) and 4 Ta at 3.26 Å. Si has 5 Si (2 at 2.57, 1 at 2.65 and 2 at 2.84 Å) and 5 Ta (2 at 2.62, 2 at 2.74 and 1 at 2.84 Å).", "Formation energy: −0.480 eV per atom, from bcc Ta (space group Im-3m) and Si (space group Fd-3m).", "Magnetism: no moments. No lower state came from starting with parallel spins.", "Band gap (PBE): none, so it is a metal. The density of states at the Fermi level, averaged over about 0.1 eV, is 0.36 per eV per atom."]}, "run_times": {"this_calculation": ["PBE single point, 5 runs (9 atoms): from 5 s (100 k-points, spin-polarised) to 7 s (800 k-points) on 4 vCPUs (AMD EPYC), summing to 30 s.", "PBE relaxation (9 atoms, 384 k-points, 6 steps): 8 s on 4 vCPUs (AMD EPYC).", "PBE single point with band energies (9 atoms, 384 k-points, bands at 152 k-points): 12 s on 4 vCPUs (AMD EPYC).", "Together these used 3.3 vCPU-minutes."]}}